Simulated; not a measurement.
{"formula": "Ta2Fe", "space_group": "I4/mmm", "property": "electric field gradients and quadrupole couplings", "method": {"name": "r²SCAN", "program": "dft", "known_error": "In our tests on 74 crystals, none a known magnet or with a U, 83 quadrupole couplings lay typically 10% from the measured ones, but small ones can be far off, and in four salts with nearly degenerate d orbitals Fe's Mössbauer splittings were mostly 1.6 to 3 times too large."}, "notes": ["The gradients are for atoms at rest. Vzz is the tensor's principal value of largest size. A coupling is the size of eQVzz/h, for the isotope's tabulated quadrupole moment Q (Stone, IAEA, INDC(NDS)-0833, 2021).", "Spin–orbit coupling is left out, which can move the gradients at and beside Ta. In our tests it moved some heavy elements' by next to nothing, and Bi's in Bi₂Se₃ by over half.", "The gradients are those of the magnetic state, whose order, uneven filling of the orbitals or slight distortion can give a site a gradient or an asymmetry that the structure's symmetry forbids. Where it makes a site's atoms differ, the largest is given. An NQR line leaves out the hyperfine field of that order, which would split it.", "The remaining notes are on the crystal's structure and ground state.", "r²SCAN puts the magnetic metals Cr, Fe and Co too low in energy beside many of their compounds, so one that has been made can seem unstable, most of all where that element is among its competing phases.", "r²SCAN can give a metal moments that are too large, or that the real one lacks, and can choose the wrong order."], "caution": "Some of these results are doubtful; see the notes after them.", "structure": {"cell": {"a": 3.098, "c": 9.851}, "sites": [["Ta", "4e", 0, 0, 0.3446], ["Fe", "2a", 0, 0, 0]], "relaxed_in": "r²SCAN", "starting_structure": "a calculated one from the Alexandria database"}, "values": {"sites": {"Ta": {"Vzz_1e21_V_per_m2": 2.64, "asymmetry": 0.0, "Vzz_axis": "along c", "isotope": "181Ta", "quadrupole_coupling_size_MHz": 203, "highest_NQR_line_MHz": 43.4}, "Fe": {"Vzz_1e21_V_per_m2": -3.39, "asymmetry": 0.0}}}, "ground_state": {"method": "r²SCAN", "program": "dft", "energy_above_hull_meV_per_atom": 24, "magnetic_order": "ferromagnetic"}, "notes_on_the_results": {"notes": ["By Löwdin's projections, Ta's d orbitals hold 4.10 electrons, and dxy + dx²−y² − (dxz + dyz)/2 − dz² is −0.05, with z along the axis of Vzz. These counts move charge from anions to cations, so they compare only between sites with like neighbours, and to about 0.03 electron. A positive imbalance makes Vzz more positive, but uneven p orbitals, which aren't counted, often outweigh it.", "At Fe, a coarser mesh of k-points may change the gradient by up to a quarter, or by 0.04 × 10²¹ V/m² where it is small."]}, "run_times": {"this_property": ["r²SCAN single point with electric field gradients, 2 runs (3 atoms, spin-polarised): 19 s (9,000 k-points) and 40 s (21,600 k-points) on 16 vCPUs (AMD EPYC).", "r²SCAN single point (3 atoms, 4,608 k-points, spin-polarised): 45 s on 4 vCPUs (AMD EPYC).", "Together these used 19 vCPU-minutes."]}}